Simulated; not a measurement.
{"formula": "La3NiAl", "space_group": "P4_2/mnm", "property": "orbital make-up of the electronic states", "method": {"name": "r²SCAN, with Löwdin's projections of the states", "program": "our DFT code", "known_error": "In our tests on 61 crystals, our DFT code and VASP agreed within 0.05 eV on a centre and 1 point on a share nine times in ten, but another choice of orbitals often changes a share by 10 to 60% of itself, and typically moves a centre by 0.1 eV, or by 0.3 for an early metal's d and 0.7 for a metal's p."}, "notes": ["Our DFT code projects the states on free atoms' orbitals, made orthogonal by Löwdin's method, and our own script averages over energy, so counts and shares are approximate.", "A shell's centre is the mean energy of the middle 80% of its filled states, over all its element's atoms, and its marks are the means around their 10% and 90% points. Its count includes its share of the bonds, so a formally empty shell has one too.", "Energies are from the Fermi level, and states are counted down to −12 eV, or −17 for La 5d and Al 3p. A shell may have gaps between its marks, so its centre is a mean and needn't be a level. Weight in a distant band can pull a mark far out, and the centre too.", "Densities of states are of both spins, and are converged to about 5%, except beside narrow peaks and in dips. Those at the Fermi level are averaged over about 0.1 eV, so beside a steep edge they take in its tail.", "The rest of the states lies in shells that aren't named, such as most elements' outer s, or in no orbital, as between the atoms. Most metals' empty p shells aren't projected on, so their neighbours' counts and shares take in part of that weight.", "The d shell of La is wide enough to take in part of the neighbours' states, so its weight in the filled states and at the Fermi level can be too high.", "The f shell of La is empty in the free atom, so its count is mixed in from other states, and its weight in the filled states and at the Fermi level depends much on the projection."], "caution": "The crystal's structure or ground state is in some doubt; see the notes after the results.", "structure": {"cell": {"a": 10.87, "c": 4.604}, "sites": [["La", "4f", 0.108, 0.108, 0], ["La", "8i", 0.1829, 0.4829, 0], ["Ni", "4f", 0.4169, 0.4169, 0], ["Al", "4g", 0.1884, 0.8116, 0]], "relaxed_in": "r²SCAN", "starting_structure": "a calculated one from the Alexandria database"}, "values": {"filled_shells": {"La 5d": {"electrons_per_atom": 2.4, "centre_eV": -1.54, "lower_mark_eV": -3.9, "upper_mark_eV": -0.3}, "La 4f": {"electrons_per_atom": 0.2, "centre_eV": -1.24, "lower_mark_eV": -2.8, "upper_mark_eV": -0.2}, "Ni 3d": {"electrons_per_atom": 8.8, "centre_eV": -2.16, "lower_mark_eV": -2.7, "upper_mark_eV": -1.1}, "Al 3p": {"electrons_per_atom": 2.1, "centre_eV": -1.58, "lower_mark_eV": -2.9, "upper_mark_eV": -0.5}}, "states_at_the_fermi_level_per_eV_per_atom": 0.82, "mean_states_per_eV_per_atom_in_ranges_from_the_fermi_level": {"−1.5 to 0 eV": 0.99, "−0.3 to 0 eV": 0.73, "0 to 0.3 eV": 1.02, "0 to 1.5 eV": 1.15}, "shares_at_the_fermi_level_percent": {"La 5d": 61, "Al 3p": 10, "La 4f": 8, "Ni 3d": 8, "the rest": 13}, "states_at_the_fermi_level_per_eV_per_atom_of_its_element": {"La 5d": 0.83, "La 4f": 0.11, "Ni 3d": 0.31, "Al 3p": 0.41}}, "ground_state": {"method": "r²SCAN", "program": "our DFT code", "energy_above_hull_meV_per_atom": 63, "magnetic_order": "ferromagnetic", "kind_of_order_is_decided_in_this_method": false}, "notes_on_the_results": {"notes": ["Within 1.5 eV of the Fermi level the density of states, per eV and atom and averaged over about 0.1 eV, is highest (1.47) at the upper end of that range. Within 1.5 eV of the Fermi level it is lowest (0.71) at −0.10 eV.", "The remaining notes are on the crystal's structure and ground state.", "DFT often gives a metal weak moments that the real one lacks, so this one's may not be real."]}, "run_times": {"this_property": ["Our DFT code, r²SCAN single point with density of states (20 atoms, 128 k-points, 504-point k-mesh for the density of states, spin-polarised): 4.3 min on 16 vCPUs (Intel Xeon)."]}}